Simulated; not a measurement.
{"property": "binding energies and charge levels of a defect pair", "host": "wurtzite GaN", "formula": "GaN", "space_group": "P6_3mc", "defect": "Al on a site of Ga next to Sc on a site of Ga", "symbol": "Al_Ga–Sc_Ga", "method": "The defects' values and the gaps are calculated by DFT, and not measured. The main ones are the hybrid HSE06's, with r²SCAN's beside them where those were obtained. The program is the DFT code, a plane-wave PAW code, at 420 eV, with one mean-value k-point in each supercell. In every functional the cell is held at r²SCAN's lattice, and the host's sites and the distances between them are r²SCAN's. At each charge r²SCAN relaxed many starts in the small cell (sites, bonds made or broken, spins and random moves), and the best of those in the main cell. HSE06 then relaxed the best few at the charges that might be stable, with further starts where a carrier might settle on one atom. Charged cells have Kumagai and Oba's correction (Phys. Rev. B 89, 195205), by our own code, with the static permittivity. Band edges are the perfect crystal's in the same functional, a hybrid's from a coarse mesh plus r²SCAN's change to a fine one, and they aren't shifted to the measured gap. As a check of the size, r²SCAN's lowest structures were relaxed again in the large cell. There is no spin–orbit coupling, dispersion term or vibrational energy. Each run's spin is collinear and fixed. Open shells with no net spin were tried only on dangling bonds in a covalent crystal, or where some moments had turned over by themselves. Holes on separate anions were mostly tried only with parallel spins, so their net spin is undecided.", "known_error": "Against 60 measured levels of pairs, most of them in Si and none a deep one in an oxide, this method's HSE06 missed by 0.09 eV on average and by at most 0.42, so close levels or spins may be in the wrong order, and 14 of the 60 came out metastable or at or beyond a band's edge. Against 18 measured binding energies HSE06 missed by 0.21 eV on average and by at most 0.74, nearly always binding too strongly. Other functionals' values weren't checked against measurements. Levels in wide-gap oxides and nitrides are probably less sure, since they move with the share of exact exchange. The large cell moved about 95% of r²SCAN's levels and bindings by 0.09 eV or less, though it tends to move a layered host's further. Searching 61 defects again, with three times the random moves, found a lower state in HSE06 for 5 of them, by 0.2 to 0.5 eV, and at 7 of 183 stable charges.", "definitions": "The two parts are nearest neighbours of their kinds of site, and an interstitial lies beside its partner or on an atom beside it. A binding energy is the separate parts' energy less the pair's, so it's positive where they attract. At a fixed charge the parts share it in the cheapest way that their counted states allow, which may leave a hole (h⁺) or an electron (e⁻) to the crystal. At a given Fermi level each has its own stable charge, and electrons come and go at that level. A neutral defect is the lowest of its neutral state and its charged ones with their carriers given to the crystal, at the band's edge or self-trapped. Each charge has the lowest sites, shape and spin that were found for it, so a level may join states on unlike sites. Levels are thermodynamic. Stable charges, structures and unlabelled values are HSE06's. A level at or just beyond an edge is of a localised state, and may lie inside the real gap, above all where HSE06's is too narrow. Another functional's values are for the same charges, from its own valence band, and may lie outside its own gap. They're left out where no such state was obtained in it, or its lowest isn't counted. A state isn't counted if a carrier has over 30% of its weight spread on the far half of the atoms, so shallow, hydrogen-like levels are missing, and such a donor or acceptor shows as charged across the gap. Nor is one in which the host breaks down at an extreme charge, by joining its anions with more holes than the parts bring or by further atoms leaving their sites, though most that have a milder charge's shape do count, as do most pairs with v_O at +2. Such states weren't searched in full. A state's energy is its cell's less the perfect cell's, with its electrons exchanged at the valence band's top and no reservoir for its atoms. Its nearest atoms are in Å from its middle. An atom's moment is the spin in its share of the cell, which can be a neighbour's dangling bond's. A small v is a vacancy.", "notes_with_values_in_HSE06_unless_they_name_another_method": [], "band_gap_eV": {"HSE06": 3.2, "r2SCAN": 2.35}, "binding_energies": {"at_fixed_charge": [{"reaction": "Al_Ga(0) + Sc_Ga(0) → Al_Ga–Sc_Ga(0)", "binding_eV": {"HSE06": 0.03, "r2SCAN": 0.03, "r2SCAN_in_the_large_cell": 0.03}}], "by_fermi_level_in_HSE06": [{"fermi_level": "the valence band's top", "reaction": "Al_Ga(0) + Sc_Ga(0) → Al_Ga–Sc_Ga(0)", "binding_eV": {"HSE06": 0.03}}, {"fermi_level": "mid-gap", "reaction": "Al_Ga(0) + Sc_Ga(0) → Al_Ga–Sc_Ga(0)", "binding_eV": {"HSE06": 0.03}}, {"fermi_level": "the conduction band's bottom", "reaction": "Al_Ga(0) + Sc_Ga(0) → Al_Ga–Sc_Ga(0)", "binding_eV": {"HSE06": 0.03}}], "between_neutral_defects_in_HSE06": {"binding_eV": {"HSE06": 0.03}, "with_their_carriers_in_the_crystal": []}, "further_apart_in_r2SCAN": {"charge": 0, "about": "Some pairings beyond nearest neighbours, on the nearest pair's kinds of site, each relaxed once at its spin, with no search. A negative energy means that it's bound more strongly.", "pairings": [{"sites_apart_Å": 4.5, "energy_above_the_nearest_pair_eV": {"r2SCAN": 0.03}}]}}, "stable_charges_in_HSE06": [0], "charge_transition_levels": [], "parts_alone": {"Al_Ga": {"stable_charges_in_HSE06": [0], "charge_transition_levels": []}, "Sc_Ga": {"stable_charges_in_HSE06": [0], "charge_transition_levels": []}}, "states": [{"method": "HSE06", "charge": 0, "stable_for_fermi_levels_eV": [0.0, 3.2], "net_spin_μB": 0, "structure": "One Al lies on a 4-fold site of Ga, with 4 N at 1.88 to 1.91 Å. One Sc lies on a 4-fold site of Ga, with 4 N at 2.05 to 2.07 Å. Those two atoms are 3.17 Å apart.", "energy_eV": {"HSE06": 4889.242}, "of_which_Kumagai_Oba_correction_eV": 0, "nearest_atoms": ["Al 0.00 -0.93 -1.28", "Sc 0.00 0.93 1.28", "N 0.00 -1.01 0.60", "N -1.56 -1.80 -1.89", "N 1.56 -1.80 -1.89", "N 0.00 0.89 -1.84", "N -1.69 1.92 0.66", "N 1.69 1.92 0.66", "N 0.00 0.94 3.35"]}], "search": {"charges_tried": [-2, -1, 0, 1, 2], "r2SCAN_relaxations_in_the_small_cell": 169, "r2SCAN_relaxations_in_the_main_cell": 5, "HSE06_relaxations": 3}, "host_crystal": {"lattice": "relaxed in r²SCAN", "primitive_cell_Å": ["3.1830 0.0000 0.0000", "-1.5915 2.7566 0.0000", "0.0000 0.0000 5.1833"], "atoms_Å": ["Ga 0.0000 1.8377 0.0001", "Ga 1.5915 0.9189 2.5917", "N 0.0000 1.8377 1.9530", "N 1.5915 0.9189 4.5447"], "static_permittivity_in_r2SCAN_xx_yy_zz": [9.6, 9.6, 10.6], "supercells": {"small": {"atoms": 72, "nearest_image_Å": 9.9}, "main": {"atoms": 156, "nearest_image_Å": 12.6, "matrix": [[3, -1, 1], [-2, -3, 2], [1, -2, -2]], "k_point": [0.23, 0.27, 0.25]}, "large": {"atoms": 312, "nearest_image_Å": 16.4}}}, "run_times": ["search of many r²SCAN relaxations, four at a time, in the small cell, 7 runs (72 atoms): 529 to 739 s each on 16 vCPUs (AMD EPYC).", "r²SCAN relaxation, in the main cell, 10 runs: 49 to 142 s each on 8 vCPUs (AMD EPYC).", "HSE06 band edges, in the primitive cell (4 atoms): 11 s on 32 vCPUs (AMD EPYC).", "r²SCAN band edges, in the primitive cell, 2 runs (4 atoms): 6 to 9 s each on 32 vCPUs (AMD EPYC).", "HSE06 relaxation, in the main cell, 4 runs: 6 to 27 s each on one H100.", "r²SCAN relaxation, in the large cell: 58 s on 32 vCPUs (AMD EPYC).", "r²SCAN relaxation, in the large cell: 6 s on one H100."]}